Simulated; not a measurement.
{"title": "Electromigration: the electrons' wind on W as it jumps into a vacancy of W5Si3", "method": "Plane-wave PAW DFT, at 570 eV with a Fermi–Dirac smearing of 0.1 eV and no spin–orbit coupling, in a cell of 128 sites at the cold lattice. r²SCAN relaxed this named jump's ends, from shaken starts, and its path, by a nudged elastic band of five images that also tried three routes to the side, and searched its start and top for lower electronic states. Other routes through the crystal weren't searched here. On a spline through that band, and with no further relaxation, 9 images (half of them by symmetry) gave self-consistent Hamiltonians on 4×4×4 k-points, which the program projected on s, p and d orbitals on 2×2×2. The highest energy is that of a parabola through the top three. The wind is from our own script, and not from that program. It sets each Hamiltonian into the infinite crystal, solves for the scattered waves at the Fermi level (broadened by 0.06 eV) to all orders, fills them as a current would with one relaxation time for all, and sums their work on the atom and its yielding neighbours. Between images it interpolates the Hamiltonians by a cubic, and takes more points of that wherever the force peaks. PBEsol, RPBE and LAK take the same path, scaled to each one's own volume of the crystal, and start from the same spin state. This is a jump in the bulk, whereas atoms in a thin line mostly move along its boundaries and faces. LAK's energies aren't given.", "our tests": "From cells of 64 sites to ones of 108 or 125, r²SCAN's K changed by 1 to 11% for the own atoms of Al, Cu and Mo, by 9 µΩ·cm (over half of a value near zero) for Rh's, and by 40% for Ni in NiAl. From about 100 sites to twice as many, it changed by 7% for that jump and by 4% for one of Al in CuAl2. Twice as many images changed it by 2% or less for Mn in Cu and Nb in Al3Nb, by 3 and 12 µΩ·cm (17% and nearly all, of values near zero) for Ir in IrAl and Rh in RhSi, and by 6 to 48% for Co in Cu, Rh, Ir, W and Co2Si, whose electronic state seems to switch on the way. A band of 11 images changed it by at most 5% in five crooked jumps, and twice the broadening raised Mo's by 11%. On unrelaxed jumps in PBEsol, a rough second route through the program's own linear response gave the force at the top within about 15% in Cu and Al and 35% in Mo. The single relaxation time is untested, and matters most where electrons and holes nearly cancel.", "lab check": "This method missed its lab check. Against 14 firmly measured effective charges times resistivities, nearly all in noble or simple metals, the main method had the wrong sign in 1 (sodium, whose cold cell distorted), and erred by a factor of 1.7 on average, with a wrong sign counted as tenfold. Against 14 less certain ones it had the wrong sign in 4, and the factor was 3.3. In transition metals its sign was wrong in 3 of 4. Most measurements include the direct force, and laboratories differ severalfold. We found none for Ru, Mo, Rh, Ir, W or a compound.", "host": {"formula": "W5Si3", "structure": "W5Si3 type", "space group": "I4/mcm (140)", "a, b and c in r²SCAN, Å": [9.617, 9.617, 4.944]}, "jump": {"sites": "from the W site 4b to another", "length, Å": 2.47, "in units of a, b and c": [0.0, 0.0, -0.5], "its path, in r²SCAN": "With its copies this jump leads only along chains."}, "result": {"about": "K is the current's work over the whole jump, divided by the jump's length, the charge e and the current density. It's negative where the atom is pushed along the electrons' flow, towards the anode, and K over the metal's resistivity is the wind's part of this jump's effective charge Z*. The field's direct force isn't in it. An element's measured Z* combines all the jumps that carry it through the crystal, and a solute's also has the flow of vacancies around it.", "the wind's coefficient K, in µΩ·cm, for a current along the jump": {"r²SCAN": -142, "PBEsol": -174, "RPBE": -145, "LAK": -78}, "K with the Fermi level 0.05 eV lower and higher, in r²SCAN": [-167, -88], "direction": "As calculated, with the current along the jump, the wind pushes it along the electrons' flow in each method, and their range is 71% of their mean. K's real sign may be the opposite, since this method often had the wrong sign against the few, uncertain measurements in transition metals.", "the size of its mean force at 10 MA/cm², in r²SCAN, eV/µm": 0.14, "the highest energy over the start, with no current, eV": {"r²SCAN": 3.0, "PBEsol": 2.8, "RPBE": 2.72}, "rates": {"about": "The common logarithm of (kT/h) exp(−E/kT), per second, for this jump once the vacancy is there, with the highest energy as E. The prefactor is assumed, so it may be a power of ten or two off. In our tests, larger cells changed such barriers by up to 7%, or by up to about 2.5 powers of ten at 105 °C.", "105 °C": {"r²SCAN": -27.1, "PBEsol": -24.4, "RPBE": -23.4}, "400 °C": {"r²SCAN": -9.3, "PBEsol": -7.8, "RPBE": -7.2}}}, "along the path, in r²SCAN": {"the atom's progress along the jump at each image, Å": [0.19, 0.3, 0.55, 0.89, 1.24, 1.58, 1.93, 2.18, 2.28], "energy at each image, eV": [0.0, 0.21, 0.93, 2.32, 3.0, 2.32, 0.93, 0.21, 0.0], "K in each stretch between images, µΩ·cm": [-64, -149, -134, -248, -249, -134, -149, -64], "its nearest atoms in r²SCAN, Å": {"at the start": ["2 Si at 2.54", "1 W at 2.55", "2 Si at 2.65", "4 W at 2.93"], "at the top": ["2 Si at 2.41", "4 W at 2.84"]}, "the whole defect's resistivity, µΩ·cm per at.%": {"by our script, with Ziman's formula, along the jump": {"at the start": 61.1, "at the middle image": 96.3}}}, "series": ["The electrons' wind on the host atoms in conductors for wiring"], "structures, in r²SCAN": {"crystal": {"primitive vectors, Å": [[0.0, 0.0, -4.9441], [4.8084, -4.8084, -2.472], [-4.8084, -4.8084, 2.472]], "atoms, Å": ["Si 0 0 -3.7081", "Si 0 0 -1.236", "Si -1.6153 -6.4236 -2.472", "Si 1.6153 -6.4236 -4.9441", "Si -1.6153 -3.1931 0", "Si 1.6153 -3.1931 -2.472", "W -0.7242 -7.4662 0", "W 0.7242 -2.1505 -4.9441", "W 0 -4.8084 -1.236", "W 0 -4.8084 -3.7081", "W -2.6578 -4.0842 -2.472", "W 2.6578 -5.5325 -2.472", "W -0.7242 -2.1505 -2.472", "W -2.6578 -5.5325 0", "W 2.6578 -4.0842 -4.9441", "W 0.7242 -7.4662 -2.472"], "supercell, in primitive vectors": [[1, -2, 0], [1, 0, 2], [-2, 1, 1]]}, "the jump's two sites, Å": [[0.0, -4.8084, -1.236], [0.0, -4.8084, -3.7081]], "the atom and its nearest at the start, from its first site": ["W 0 0 -0.187", "Si -1.541 -1.542 -1.492", "Si 1.541 1.542 -1.491", "W 0 0 2.362", "Si -1.604 1.605 1.187", "Si 1.604 -1.605 1.188", "W 2.657 -0.701 -1.215", "W -2.657 0.701 -1.216", "W 0.702 -2.657 -1.216", "W -0.702 2.657 -1.216", "W 2.656 0.746 1.233", "W -0.746 -2.657 1.232", "W -2.657 -0.746 1.234", "W 0.746 2.657 1.234", "Si -1.541 1.542 -3.461", "Si 1.542 -1.543 -3.462"], "the atom and its nearest at the top, from its first site": ["W 0 0 -1.236", "Si -1.702 -1.702 -1.236", "Si 1.702 1.702 -1.236", "W -2.74 0.746 -1.237", "W 2.74 -0.746 -1.235", "W -0.746 2.74 -1.236", "W 0.746 -2.74 -1.236", "Si 1.581 -1.581 -3.503", "Si -1.581 1.581 1.031", "Si -1.581 1.582 -3.503", "Si 1.581 -1.582 1.031", "W 0 0 -4.679", "W 0 -0.001 2.207", "W -0.712 -2.632 -3.663", "W -2.631 -0.712 -3.663", "W -0.712 -2.632 1.191", "W 2.632 0.712 1.191", "W 0.712 2.632 -3.663", "W -2.632 -0.713 1.192", "W 2.632 0.713 -3.664", "W 0.712 2.632 1.191"]}, "run_times": ["r²SCAN relaxation of the perfect crystal (16 atoms): 97 s on 8 vCPUs (Intel Xeon).", "r²SCAN relaxations and nudged elastic band in the DFT code (127 atoms): 9,563 s on 16 vCPUs (Intel Xeon).", "r²SCAN single points along a jump, with their models in local orbitals, in the DFT code (127 atoms): 1,998 s on 32 vCPUs (AMD EPYC).", "PBEsol stresses of the perfect crystal, for its volume, in the DFT code (16 atoms): 224 s on 8 vCPUs (Intel Xeon).", "PBEsol single points along a jump, with their models in local orbitals, in the DFT code (127 atoms): 5,617 s on 32 vCPUs (Intel Xeon).", "RPBE stresses of the perfect crystal, for its volume, in the DFT code (16 atoms): 224 s on 8 vCPUs (Intel Xeon).", "RPBE single points along a jump, with their models in local orbitals, in the DFT code (127 atoms): 1,185 s on 32 vCPUs (AMD EPYC).", "LAK stresses of the perfect crystal, for its volume, in the DFT code (16 atoms): 201 s on 8 vCPUs (AMD EPYC).", "LAK single points along a jump, with their models in local orbitals, in the DFT code (127 atoms): 1,347 s on 32 vCPUs (AMD EPYC).", "r²SCAN residual resistivity in the DFT code (127 atoms): 460 s on 16 vCPUs (Intel Xeon)."]}